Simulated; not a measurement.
{"formula": "Cu2InAlSe4", "space_group": "I-42m", "property": "Seebeck coefficient against doping and temperature", "of": {"carriers": "holes"}, "method": {"name": "Boltzmann equation at a constant relaxation time, on r²SCAN's bands with spin–orbit coupling", "program": "The DFT code and BoltzTraP2 26.3.1", "known_error": "In our tests on 18 doped crystals with gaps under 1 eV in r²SCAN, it missed 76 measured coefficients by 24 μV/K in the median, and nine in ten by under 100."}, "notes": ["BoltzTraP2 interpolated the bands from 151 k-points that symmetry leaves distinct, and misses further points near the edges by about 1 meV.", "The undoped values hang on the gap, and the coefficient above all on the assumption that electrons and holes have the same relaxation time. At 300 K they hold only for a perfect crystal, since a real one's defects can outnumber so few carriers.", "Each mass is that of one parabolic band with as many holes and the same conductivity or Seebeck coefficient. Those are of the holes alone, and count the undoped crystal's own among them.", "The values without an axis are for grains of all orientations side by side.", "While one sign of carrier conducts, the coefficient depends on how the relaxation time changes with energy, and not on its length. The second set of values has scattering in proportion to the density of states, which in doped crystals missed measurements by more, nearly always falling short, and sometimes had the wrong sign.", "Doping only moves the Fermi level in the static crystal's bands, which is crude at 10²¹ per cm³. Phonon drag and polarons are left out, and whether the crystal can be so doped or so heated isn't calculated.", "The remaining notes are on the crystal's structure and ground state.", "r²SCAN puts Cu's and Ag's filled d levels too high, so such a compound's gap is typically 0.6 to 1.1 eV too narrow, and can close."], "caution": "Some of these results are doubtful; see the notes after them.", "structure": {"cell": {"a": 5.694, "c": 11.354}, "sites": [["Cu", "4d", 0, 0.5, 0.25], ["In", "2a", 0, 0, 0], ["Al", "2b", 0, 0, 0.5], ["Se", "8i", 0.2341, 0.2341, 0.3673]], "relaxed_in": "r²SCAN", "starting_structure": "a calculated one from the Alexandria database"}, "values": {"net_doping_per_cm3": [1e+18, 1e+19, 1e+20, 1e+21], "seebeck_coefficient_microvolt_per_K": {"300 K": [544, 351, 180, 74], "600 K": [163, 467, 289, 135], "900 K": [-134, 209, 348, 178]}, "seebeck_coefficient_with_scattering_by_density_of_states_microvolt_per_K": {"300 K": [407, 225, 97, 30], "600 K": [-386, 12, 178, 58], "900 K": [-208, -277, 4, 89]}, "seebeck_coefficient_by_axis_microvolt_per_K": {"a": {"300 K": [541, 348, 177, 75], "600 K": [174, 467, 289, 140], "900 K": [-130, 219, 353, 184]}, "c": {"300 K": [554, 359, 187, 72], "600 K": [136, 468, 289, 123], "900 K": [-144, 182, 337, 161]}}, "conductivity_over_relaxation_time_1e18_per_ohm_m_s": {"300 K": [0.033, 0.32, 3.1, 27], "600 K": [0.057, 0.29, 2.8, 25], "900 K": [0.52, 0.43, 2.5, 23]}, "conductivity_over_relaxation_time_by_axis_1e18_per_ohm_m_s": {"a": {"300 K": [0.036, 0.36, 3.4, 28], "600 K": [0.061, 0.32, 3.1, 27], "900 K": [0.55, 0.46, 2.7, 25]}, "c": {"300 K": [0.025, 0.25, 2.5, 24], "600 K": [0.05, 0.24, 2.4, 21], "900 K": [0.46, 0.36, 2.0, 18]}}, "undoped_seebeck_coefficient_microvolt_per_K": {"300 K": -518, "600 K": -246, "900 K": -160}, "undoped_seebeck_coefficient_with_scattering_by_density_of_states_microvolt_per_K": {"300 K": -661, "600 K": -311, "900 K": -196}, "undoped_seebeck_coefficient_by_axis_microvolt_per_K": {"a": {"300 K": -506, "600 K": -242, "900 K": -158}, "c": {"300 K": -546, "600 K": -257, "900 K": -167}}, "undoped_conductivity_over_relaxation_time_1e18_per_ohm_m_s": {"300 K": 0.00055, "600 K": 0.086, "900 K": 0.58}, "undoped_conductivity_over_relaxation_time_by_axis_1e18_per_ohm_m_s": {"a": {"300 K": 0.00058, "600 K": 0.09, "900 K": 0.61}, "c": {"300 K": 0.0005, "600 K": 0.078, "900 K": 0.51}}, "undoped_carriers_of_each_sign_per_cm3": {"300 K": 1900000000000000.0, "600 K": 3.6e+17, "900 K": 3e+18}, "fermi_level_below_the_valence_band_top_eV": {"300 K": [-0.08, -0.02, 0.05, 0.2], "600 K": [-0.24, -0.13, 0.0, 0.17], "900 K": [-0.35, -0.26, -0.08, 0.13]}, "conductivity_mass_in_electron_masses": {"300 K": [0.86, 0.87, 0.91, 1.0], "600 K": [0.98, 0.98, 1.0, 1.1], "900 K": [1.1, 1.1, 1.1, 1.2]}, "seebeck_mass_in_electron_masses": {"300 K": [1.5, 1.5, 1.7, 2.6], "600 K": [2.1, 2.1, 2.2, 2.6], "900 K": [2.4, 2.4, 2.4, 2.6]}, "highest_power_factor_over_relaxation_time_1e10_W_per_m_K2_s": {"300 K": 15, "600 K": 46, "900 K": 72}, "doping_at_that_power_factor_per_cm3": {"300 K": 1e+21, "600 K": 1e+21, "900 K": 1e+21}, "seebeck_coefficient_at_that_power_factor_microvolt_per_K": {"300 K": 74, "600 K": 135, "900 K": 178}, "with_a_coefficient_of_at_least_100_microvolt_per_K": {"highest_power_factor_over_relaxation_time_1e10_W_per_m_K2_s": {"300 K": 13}, "doping_at_that_power_factor_per_cm3": {"300 K": 5e+20}, "seebeck_coefficient_at_that_power_factor_microvolt_per_K": {"300 K": 101}}, "gap_of_these_bands_eV": 0.4}, "ground_state": {"method": "r²SCAN", "program": "dft", "energy_above_hull_meV_per_atom": 5, "magnetic_order": "none"}, "notes_on_the_results": {"notes": ["The undoped crystal's own electrons and holes change the coefficient by 10 μV/K or more up to 10¹⁹ per cm³ at 600 K and up to 10¹⁹ at 900 K, and the second set's often at heavier doping and lower temperature too. Those values, of which some even have their sign reversed, hang on the gap, and on giving electrons and holes the same relaxation time. r²SCAN usually makes a gap too narrow. HSE06 gives these bands a gap of 1.14 eV.", "The bands have a gap of 0.40 eV, against a gap of 0.43 eV without spin–orbit coupling.", "Within 0.3 eV of their top, the valence bands have maxima at Γ (one valley), at Γ (one valley, 0.04 eV lower) and at Γ (one valley, 0.20 eV lower).", "The highest power factor is sought among the dopings of 10¹⁷ to 10²¹ per cm³ that give the coefficient the carriers' own sign, and leave the Fermi level within 0.5 eV of the gap. At 300, 600 and 900 K it is still rising at one of those limits. At 300 K its coefficient is under 100 μV/K in size, so the carriers' own conduction of heat would leave a poor thermoelectric."]}, "run_times": {"this_property": ["r²SCAN+SOC single point with band energies, 4 runs (8 atoms, 5×5×5 k-mesh): from 12 s (bands at 16 k-points) to 26 s (bands at 86 k-points) on 16 vCPUs (AMD EPYC), summing to 75 s.", "BoltzTraP2, band interpolation and Boltzmann transport (8 atoms, 12 bands, 151 irreducible k-points): 11 s on 4 vCPUs (AMD EPYC).", "BoltzTraP2, band interpolation and search for valleys (8 atoms, 12 bands, 151 irreducible k-points): 9 s on 4 vCPUs (AMD EPYC).", "Together these used 21 vCPU-minutes."]}}